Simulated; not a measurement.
{"formula": "Y2AuSn", "space_group": "Amm2", "property": "relaxed structure and formation energy", "method": {"name": "r²SCAN", "program": "our DFT code", "known_error": "On alloys and other crystals with few anions or none in our tests, it missed measured formation enthalpies by 0.05 eV per atom and volumes by 1.5% on average. Its competing phases and elements may have used one too. Put on one zero, their energies agreed within 0.13 meV per atom in nine of ten, but about one magnetic run in fifty ended in another state."}, "notes": ["A learned potential took the relaxation's first steps, and DFT finished it. No distortion of lower symmetry was looked for, except any that an order of spins or orbitals brings, so the crystal may be unstable against one.", "The values with spin–orbit coupling rest on a further run, with no atom moved. All the others leave it out. In our tests on six compounds, our DFT code and VASP differed by 0.01 eV per atom on average in the coupling's effect on the formation energy.", "The hull is built from a list of measured and predicted phases of these elements, in the same method. Most of those were relaxed by a learned potential and then loosely by DFT, which in a few left the potential's cell as it was.", "In our tests the cohesive energies of 22 transition metals missed by 0.4 eV per atom on average, and a compound carries its elements' errors in proportion.", "The states at the Fermi level are averaged over about 0.1 eV.", "A label such as Y1 counts that element's sites, in the structure's order.", "The formation energy is relative to hcp Y (ferromagnetic in r²SCAN, unlike the real metal; the moments lower that metal by about 40 meV per Y atom), fcc Au and grey Sn.", "r²SCAN puts grey tin, the reference for Sn, about 0.1 eV per atom too far below white tin, the metal (against the real difference in Mehl et al., arXiv:2010.07168). So a metal's formation energy can be about 0.1 eV too high for each Sn atom, as our fit to measured intermetallics also finds, with a wide scatter. That changes its energy above the hull only where elemental Sn is a competing phase."], "structure": {"cell": {"a": 4.394, "b": 4.221, "c": 11.234}, "sites": [["Y", "2a", 0, 0, 0], ["Y", "2b", 0.5, 0, 0.2804], ["Au", "2a", 0, 0, 0.7341], ["Sn", "2b", 0.5, 0, 0.562]], "relaxed_in": "r²SCAN", "before_relaxation": {"source": "a calculated one from the Open Quantum Materials Database", "space_group": "Amm2", "cell": {"a": 4.401, "b": 4.212, "c": 11.299}, "sites": [["Y", "2a", 0, 0, 0], ["Y", "2b", 0.5, 0, 0.2818], ["Au", "2a", 0, 0, 0.7355], ["Sn", "2b", 0.5, 0, 0.5618]]}}, "values": {"formation_energy_eV_per_atom": -0.911, "energy_above_hull_meV_per_atom": 17, "cohesive_energy_eV_per_atom": 4.64, "band_gap_eV": 0.0, "states_at_fermi_level_per_eV_per_atom": 0.35, "unenhanced_sommerfeld_coefficient_mJ_per_K2_per_mol_of_atoms": 0.82, "density_g_per_cm3": 7.87, "volume_Å3_per_atom": 26.04, "magnetic_order": "none", "formation_energy_with_spin_orbit_eV_per_atom": -0.929, "band_gap_with_spin_orbit_eV": 0.0, "states_at_fermi_level_with_spin_orbit_per_eV_per_atom": 0.36, "dimensions_of_bonding": 3, "is_polar": true, "nearest_neighbours_Å": {"Au–Sn": 2.93, "Y–Au": 2.99}, "neighbours": {"Y1": "3 Au (1 at 2.99 and 2 at 3.37 Å) and 4 Sn at 3.13 Å", "Y2": "4 Au at 3.09 Å and 3 Sn (1 at 3.16 and 2 at 3.24 Å)", "Au": "2 Sn at 2.93 Å and 7 Y (1 at 2.99, 4 at 3.09 and 2 at 3.37 Å)", "Sn": "2 Au at 2.93 Å and 7 Y (4 at 3.13, 1 at 3.16 and 2 at 3.24 Å)"}, "shortest_distances_of_other_pairs_Å": {"Y–Y": 3.84}, "lowest_mixture_of_other_formulas": [{"formula": "Y5Sn4", "space_group": "Pnma", "share_of_atoms": 0.45, "formation_energy_eV_per_atom": -0.891, "structure_is_from": "the Materials Project"}, {"formula": "YAu", "space_group": "Cmcm", "share_of_atoms": 0.4, "formation_energy_eV_per_atom": -0.957, "structure_is_from": "the Materials Project"}, {"formula": "YAuSn", "space_group": "F-43m", "share_of_atoms": 0.15, "formation_energy_eV_per_atom": -0.963, "structure_is_by_analogy": true}], "energy_above_that_mixture_meV_per_atom": 17}, "notes_on_the_results": {"notes": ["The YAuSn in the mixture lies 51 meV per atom below a measured form, which is in space group P6_3mc (COD 1510305).", "Learned potentials relaxed some other structures of this formula and put them higher, and DFT didn't calculate them. The nearest is in space group Fm-3m, and is estimated to lie about 105 meV per atom higher.", "The relaxed crystal is itself among the listed phases, one from OQMD.", "No lower state came from starting with parallel spins."]}, "run_times": {"relaxation_and_ground_state": ["The learned potential PET-MAD, first guess at the structure, which DFT may not use (4 atoms): 10 s on 4 vCPUs (Intel Xeon).", "Our DFT code, r²SCAN single point, 4 runs (4 atoms): from 11 s (320 k-points, light settings) to 29 s (320 k-points, spin-polarised, light settings) on 4 vCPUs, summing to 74 s.", "Our DFT code, r²SCAN relaxation (4 atoms, 420 k-points, 4 steps): 19 s on 4 vCPUs (AMD EPYC).", "Our DFT code, r²SCAN relaxation (4 atoms, 2,112 k-points, 4 steps): 24 s on 16 vCPUs (AMD EPYC).", "Our DFT code, r²SCAN single point with band energies (4 atoms, 480 k-points, bands at 351 k-points): 32 s on 4 vCPUs (AMD EPYC).", "Our DFT code, r²SCAN single point with density of states (4 atoms, 1,500 k-points): 50 s on 4 vCPUs (Intel Xeon).", "Our DFT code, r²SCAN+SOC single point with density of states (4 atoms, 1,500 k-points): 42 s on 16 vCPUs (AMD EPYC).", "Together these used 30 vCPU-minutes."]}}